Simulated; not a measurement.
{"material": "amorphous SiO₂/largely crystalline HfO₂ with an oxide layer of Sn, at 3.6×10¹⁴ cations/cm²", "family": "thinner and thicker dipole layers between amorphous silica and largely crystalline hafnia", "design": {"dopant": "Sn", "codopant": null, "share": 50, "cations": 4}, "added_cations_1e14_per_cm2": {"Sn": 3.63}, "method": "Learned potentials made this structure. NEP89 quenched the two films, and PET-MAD relaxed them, and then, with every mass set to 25 u, melted the middle of the stack at 5000 K, held it at 3200 K for 4.5 ps, cooled it to 1400 K in 9 ps and then to 100 K, and relaxed it. r²SCAN at 500 eV (PAW, Γ point, dipole correction) then relaxed it for up to 12 steps, towards 0.12 eV/Å. Atoms tagged 0 stayed where the potentials put them, and those tagged 2 moved as one body. The undoped stacks' and crystalline oxides' values were calculated beforehand in the DFT code, with the same PAW files. A threshold shift is the vacuum step of a blank, which is the same stack with a layer of HfO₂, less this stack's. The blank's layer has as many cations as this one. What HSE06 adds to the blank is taken from a blank with eight. No cell was tested for whether bonds still join the silica to the hafnia.", "check_against_measurements": "At this dose the method failed its check. With La, Al and Y, mean shifts from the blank were 0.165 V off, where predicting no shift gives 0.166, though the three came out in the measured order. From the stack with no layer, which wasn't the check's zero, they were 0.05 V off. The measured values were interpolated or scaled from other doses, and the other elements and quantities are unchecked at this one. No measured shift was compared for Sn.", "limits": "There is no silicon channel, gate metal or fixed charge, and the layer was put at the interface by hand. The potentials have no explicit long-range electrostatics. PET-MAD's energies favour large dipoles more than r²SCAN's do, so it probably exaggerates differences between layers. The slab's free faces can set its gap. The melt's height is fixed by an assumed volume for each oxide, which the added thickness mostly repeats.", "note": "This is one small glass. Its step scatters from glass to glass by 0.6 to 1.2 V, depending on the layer, so only the mean of many is a prediction. A state's shares are as the DFT code divides it among the atoms, and another division would give other shares.", "zero_of_the_shifts": "The blank only adds HfO₂ to HfO₂, which should shift nothing, yet its vacuum step lies 0.21 ± 0.05 V from that of the stack with no layer, for an unknown cause. So the zero of these shifts is unsure by about that much, and those from the blank were mostly more negative than the measured ones. This layer's mean shift is negative from the blank and positive from the stack with no layer, so the calculation doesn't show which way it moves a threshold.", "threshold_shift_of_all_cells_V": {"mean": -0.082, "standard_error": 0.066, "cells": 118, "mean_from_the_stack_with_no_layer": 0.111}, "r2SCAN": {"vacuum_step_hafnia_less_silica_eV": -1.678, "slab_gap_eV": 3.089, "highest_filled_state_shares": {"O": 0.95, "Si": 0.0, "Hf": 0.04, "Sn": 0.0}, "lowest_empty_state_shares": {"O": 0.58, "Si": 0.01, "Hf": 0.05, "Sn": 0.36}, "threshold_shift_V": -0.028, "largest_force_left_eV_per_angstrom": 0.114, "dopants": {"Sn": {"effective_coordination_number": 4.84, "oxygen_bond_angstrom": 2.018, "share_of_its_oxygens_on_Si": 0.12, "share_of_its_oxygens_on_Hf": 0.82}}, "Si_O_Si_bridges": 45, "oxygens_on_one_Si": 6, "O_O_bonds": 0}, "structure_from_the_learned_potentials": {"cell_angstrom": [10.5, 10.5, 28.0], "elements": "O O O O O Si Si O Si Si Si Si O O O O O O Si O O O Si O Si Si O Si Si O O O O O O Si O O O O Si O O O O Si Si Si O O O Si Si Si O O O O O O O Si O O O Si O O Si Si O O Hf Hf O Hf Hf O Hf O O O O O Hf O O O O Hf O O Hf Hf Hf Hf Hf O Hf O O Hf Hf O O O O O O O O Hf O O Hf O Hf O O O O O Hf O O Hf O O O O O Hf O O O O Hf O Hf O O O Hf O Sn O O O Sn Sn O O O Sn O O", "tags": "111000101010110100111100010011000101110011101011010100111101110001110000212121122211121111122121111122212111222222222221211111122122211121121222111111111111", "positions_angstrom": [[7.412, 0.674, 9.9], [1.36, 7.622, 9.951], [9.956, 9.102, 13.035], [3.056, 2.138, 5.308], [9.836, 2.84, 7.6], [6.588, 8.017, 8.557], [9.249, 5.771, 12.501], [6.633, 6.939, 7.353], [2.765, 8.221, 9.368], [5.746, 5.693, 6.865], [5.591, 3.471, 11.28], [9.728, 3.36, 6.046], [9.403, 9.668, 10.482], [7.547, 0.873, 17.484], [7.892, 8.933, 8.402], [2.589, 0.438, 11.432], [4.562, 0.267, 6.475], [6.863, 2.815, 7.54], [6.566, 6.416, 11.301], [1.719, 2.93, 11.814], [6.484, 2.304, 12.004], [6.497, 7.263, 9.944], [1.737, 2.535, 6.141], [1.404, 1.349, 7.217], [3.181, 6.99, 6.72], [0.935, 6.03, 10.07], [0.522, 5.616, 8.549], [4.098, 9.515, 7.341], [9.466, 10.201, 12.025], [0.681, 9.914, 16.893], [2.936, 9.624, 8.493], [5.341, 8.984, 8.231], [10.031, 4.957, 6.171], [0.002, 0.957, 12.065], [1.696, 6.51, 6.319], [1.296, 1.472, 11.226], [3.645, 8.599, 10.659], [4.165, 6.843, 14.426], [3.284, 7.019, 8.355], [5.412, 4.876, 8.226], [3.839, 9.886, 11.621], [0.742, 1.613, 9.684], [6.426, 4.821, 11.078], [1.871, 3.975, 6.91], [4.153, 3.776, 11.942], [6.883, 3.196, 5.946], [2.604, 6.351, 14.299], [2.604, 4.297, 11.823], [3.531, 8.483, 6.219], [2.368, 5.359, 13.019], [0.426, 2.668, 5.185], [4.952, 7.838, 13.422], [5.512, 3.273, 8.34], [0.095, 1.511, 8.173], [10.295, 5.749, 11.207], [7.994, 6.674, 11.974], [2.241, 5.122, 10.471], [1.773, 7.737, 14.323], [6.562, 4.777, 5.816], [5.289, 0.094, 11.355], [7.871, 0.14, 12.423], [8.531, 10.171, 9.212], [9.449, 0.382, 8.075], [4.343, 6.039, 6.14], [8.344, 2.953, 5.338], [6.744, 0.801, 11.39], [5.36, 2.781, 9.839], [5.298, 6.908, 12.15], [0.892, 5.282, 7.011], [4.426, 1.811, 6.098], [4.299, 2.592, 7.522], [5.72, 2.302, 5.25], [7.414, 1.853, 22.385], [0.549, 3.038, 18.593], [2.161, 0.71, 22.804], [0.341, 8.477, 18.487], [3.913, 1.86, 22.384], [5.65, 9.245, 19.135], [7.838, 3.698, 14.774], [2.158, 5.963, 22.812], [0.41, 3.113, 20.805], [9.161, 8.403, 22.753], [8.058, 5.292, 15.915], [0.505, 4.728, 17.454], [4.042, 2.86, 18.749], [5.665, 0.71, 22.807], [2.286, 1.766, 18.673], [1.926, 7.15, 18.355], [6.888, 3.418, 17.088], [7.549, 2.566, 18.747], [9.855, 6.496, 13.806], [0.408, 5.639, 20.997], [3.908, 7.113, 22.382], [9.502, 0.862, 16.73], [9.161, 9.771, 21.275], [5.859, 5.151, 17.329], [7.588, 8.28, 18.699], [5.615, 4.329, 19.155], [10.402, 8.104, 14.707], [5.798, 0.568, 15.354], [9.158, 5.961, 22.815], [0.41, 1.856, 22.385], [5.662, 9.774, 21.279], [6.778, 8.974, 16.896], [5.66, 5.966, 22.811], [2.068, 9.478, 19.214], [4.32, 6.577, 17.727], [2.366, 4.287, 19.146], [7.413, 0.388, 20.987], [5.66, 3.152, 22.759], [9.161, 3.148, 22.767], [2.16, 9.777, 21.276], [2.157, 8.404, 22.748], [0.41, 8.365, 20.795], [7.411, 7.11, 22.384], [0.41, 0.392, 20.989], [9.16, 4.52, 21.292], [7.42, 3.111, 20.806], [5.657, 8.406, 22.754], [3.756, 9.676, 17.212], [3.911, 8.365, 20.796], [9.461, 1.782, 18.628], [9.236, 5.738, 17.528], [9.339, 7.108, 19.012], [10.145, 7.421, 16.67], [5.668, 0.17, 17.584], [9.031, 4.236, 19.049], [7.415, 8.36, 20.797], [3.91, 5.638, 20.999], [0.683, 2.026, 16.767], [3.914, 0.391, 20.991], [5.66, 4.526, 21.289], [2.162, 3.151, 22.759], [4.289, 1.626, 17.091], [7.163, 6.437, 18.061], [5.694, 1.604, 19.117], [0.409, 7.112, 22.381], [2.823, 1.385, 14.979], [3.656, 8.298, 18.666], [9.159, 0.705, 22.805], [9.134, 9.59, 19.001], [7.412, 5.637, 20.998], [2.158, 4.524, 21.288], [3.912, 3.113, 20.802], [4.559, 2.238, 15.191], [6.4, 8.252, 14.001], [2.216, 5.438, 15.535], [8.809, 2.118, 15.345], [2.492, 5.466, 17.447], [2.292, 0.684, 16.877], [9.038, 9.753, 15.407], [4.055, 9.161, 13.073], [4.024, 4.073, 17.025], [7.143, 9.684, 15.021], [5.809, 3.558, 14.554], [8.683, 4.353, 13.073]]}, "structure_after_r2SCAN": {"cell_angstrom": [10.5, 10.5, 28.0], "elements": "O O O O O Si Si O Si Si Si Si O O O O O O Si O O O Si O Si Si O Si Si O O O O O O Si O O O O Si O O O O Si Si Si O O O Si Si Si O O O O O O O Si O O O Si O O Si Si O O Hf Hf O Hf Hf O Hf O O O O O Hf O O O O Hf O O Hf Hf Hf Hf Hf O Hf O O Hf Hf O O O O O O O O Hf O O Hf O Hf O O O O O Hf O O Hf O O O O O Hf O O O O Hf O Hf O O O Hf O Sn O O O Sn Sn O O O Sn O O", "tags": "111000101010110100111100010011000101110011101011010100111101110001110000212121122211121111122121111122212111222222222221211111122122211121121222111111111111", "positions_angstrom": [[7.441, 0.671, 9.898], [1.387, 7.607, 9.968], [9.935, 9.04, 12.96], [3.056, 2.138, 5.308], [9.836, 2.84, 7.6], [6.588, 8.017, 8.557], [9.321, 5.763, 12.497], [6.633, 6.939, 7.353], [2.777, 8.22, 9.37], [5.746, 5.693, 6.865], [5.636, 3.46, 11.276], [9.728, 3.36, 6.046], [9.429, 9.661, 10.451], [7.766, 0.915, 17.408], [7.892, 8.933, 8.402], [2.611, 0.428, 11.421], [4.562, 0.267, 6.475], [6.863, 2.815, 7.54], [6.626, 6.406, 11.295], [1.744, 2.921, 11.799], [6.528, 2.285, 11.986], [6.549, 7.256, 9.94], [1.737, 2.535, 6.141], [1.404, 1.349, 7.217], [3.181, 6.99, 6.72], [0.98, 6.01, 10.06], [0.522, 5.616, 8.549], [4.098, 9.515, 7.341], [9.494, 10.182, 11.986], [0.912, 9.956, 16.769], [2.936, 9.624, 8.493], [5.341, 8.984, 8.231], [10.031, 4.957, 6.171], [0.032, 0.93, 12.066], [1.696, 6.51, 6.319], [1.318, 1.463, 11.217], [3.669, 8.592, 10.656], [4.258, 6.869, 14.399], [3.284, 7.019, 8.355], [5.412, 4.876, 8.226], [3.866, 9.884, 11.61], [0.741, 1.606, 9.683], [6.464, 4.812, 11.077], [1.871, 3.975, 6.91], [4.19, 3.725, 11.934], [6.883, 3.196, 5.946], [2.7, 6.398, 14.192], [2.653, 4.273, 11.782], [3.531, 8.483, 6.219], [2.466, 5.363, 12.954], [0.426, 2.668, 5.185], [5.046, 7.871, 13.402], [5.512, 3.273, 8.34], [0.095, 1.511, 8.173], [10.36, 5.724, 11.208], [8.056, 6.654, 11.969], [2.289, 5.086, 10.422], [1.883, 7.789, 14.102], [6.562, 4.777, 5.816], [5.312, 0.094, 11.319], [7.893, 0.111, 12.42], [8.541, 10.163, 9.198], [9.449, 0.382, 8.075], [4.343, 6.039, 6.14], [8.344, 2.953, 5.338], [6.765, 0.788, 11.375], [5.388, 2.777, 9.836], [5.366, 6.929, 12.135], [0.892, 5.282, 7.011], [4.426, 1.811, 6.098], [4.299, 2.592, 7.522], [5.72, 2.302, 5.25], [7.649, 1.929, 22.24], [0.774, 3.096, 18.46], [2.396, 0.786, 22.66], [0.58, 8.536, 18.37], [4.148, 1.936, 22.24], [5.874, 9.329, 18.99], [7.951, 3.709, 14.781], [2.393, 6.039, 22.668], [0.646, 3.189, 20.661], [9.396, 8.479, 22.609], [8.104, 5.363, 15.9], [0.698, 4.808, 17.385], [4.275, 2.951, 18.599], [5.901, 0.785, 22.663], [2.52, 1.841, 18.54], [2.167, 7.221, 18.236], [7.016, 3.416, 16.91], [7.727, 2.648, 18.61], [9.945, 6.484, 13.8], [0.644, 5.714, 20.853], [4.144, 7.189, 22.237], [9.715, 0.897, 16.65], [9.397, 9.847, 21.131], [6.108, 5.258, 17.179], [7.809, 8.385, 18.557], [5.888, 4.376, 18.999], [10.542, 8.12, 14.622], [6.04, 0.659, 15.206], [9.394, 6.037, 22.67], [0.646, 1.932, 22.24], [5.898, 9.85, 21.135], [6.981, 9.046, 16.742], [5.896, 6.041, 22.667], [2.311, 9.55, 19.067], [4.552, 6.654, 17.596], [2.604, 4.361, 19.014], [7.649, 0.464, 20.842], [5.896, 3.228, 22.615], [9.397, 3.224, 22.623], [2.395, 9.853, 21.131], [2.393, 8.48, 22.603], [0.645, 8.44, 20.65], [7.647, 7.186, 22.24], [0.645, 0.467, 20.845], [9.396, 4.596, 21.148], [7.656, 3.187, 20.661], [5.892, 8.482, 22.609], [3.977, 9.743, 17.061], [4.147, 8.441, 20.651], [9.664, 1.89, 18.504], [9.416, 5.817, 17.456], [9.56, 7.187, 18.913], [10.334, 7.48, 16.578], [5.885, 0.252, 17.431], [9.197, 4.319, 18.917], [7.651, 8.436, 20.653], [4.145, 5.714, 20.854], [0.907, 2.067, 16.655], [4.15, 0.467, 20.847], [5.896, 4.602, 21.145], [2.398, 3.227, 22.615], [4.493, 1.708, 16.935], [7.359, 6.534, 18.019], [5.887, 1.665, 18.981], [0.644, 7.188, 22.237], [3.021, 1.386, 14.837], [3.906, 8.372, 18.529], [9.395, 0.781, 22.661], [9.386, 9.678, 18.844], [7.648, 5.713, 20.854], [2.393, 4.6, 21.144], [4.148, 3.189, 20.658], [4.737, 2.268, 15.03], [6.498, 8.281, 13.964], [2.251, 5.559, 15.456], [8.995, 2.159, 15.295], [2.711, 5.538, 17.325], [2.512, 0.734, 16.756], [9.231, 9.802, 15.323], [4.136, 9.187, 13.062], [4.238, 4.179, 16.876], [7.349, 9.738, 14.859], [5.953, 3.611, 14.397], [8.77, 4.348, 13.068]]}, "run_times": ["melt and quench of 2 cells with the learned potential PET-MAD, 64 runs (156 atoms): 2,024 to 5,084 s each on 4 vCPUs (AMD EPYC, Intel Xeon).", "r²SCAN relaxation, 128 runs (156 atoms): 91 to 918 s each on 16 vCPUs (AMD EPYC, Intel Xeon).", "HSE06 single point, 4 runs (156 atoms): 401 to 711 s each on 16 vCPUs (AMD EPYC, Intel Xeon)."]}